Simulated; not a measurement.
{"formula": "Cu2PdGeSe4", "space_group": "I-42m", "property": "plasma frequency and Fermi velocity", "method": {"name": "r²SCAN", "program": "The DFT code and BoltzTraP2 26.3.1", "known_error": "In our tests on 28 metals, its plasma frequencies missed the measured ones by 13% in the median and were mostly too high, most of all in the magnets Fe and FeSn, at 1.7 and 2.6 times the measured."}, "notes": ["BoltzTraP2 interpolated the bands from 114 irreducible k-points. The sums over the Fermi surface are at 300 K, without spin–orbit coupling. The plasma frequency is Drude's, unscreened. All electrons are taken to have one mean free path λ, which isn't calculated. Correlations that make electrons heavier are left out."], "values": {"plasma_frequency_eV": 2.63, "rms_fermi_velocity_1e5_m_per_s": 3.12, "resistivity_times_mean_free_path_1e-16_ohm_m2": 24.7, "lowest_plasma_frequency_eV": 2.41, "highest_plasma_frequency_eV": 2.73, "resistivity_times_mean_free_path_along_best_axis_1e-16_ohm_m2": 23.7, "resistivity_times_mean_free_path_along_worst_axis_1e-16_ohm_m2": 27.2}, "structure": {"cell": {"a": 5.711, "c": 10.655}, "sites": [["Cu", "4d", 0, 0.5, 0.25], ["Pd", "2a", 0, 0, 0], ["Ge", "2b", 0, 0, 0.5], ["Se", "8i", 0.2438, 0.2438, 0.3704]], "relaxed_in": "r²SCAN", "starting_structure": "a calculated one from the Alexandria database"}, "ground_state": {"method": "r²SCAN", "program": "dft", "energy_above_hull_meV_per_atom": 93, "magnetic_order": "none"}, "notes_on_the_results": {"notes": ["The plasma frequency is 2.73 eV in the ab plane and 2.41 along c, with a root mean square of 2.63. On their own k-mesh, these sums have 0.59 states per eV and atom at the Fermi level.", "The resistivity times λ is 23.7 × 10⁻¹⁶ Ω m² in the ab plane and 27.2 along c, with a harmonic mean of 24.7."]}, "run_times": {"this_property": ["r²SCAN single point with band energies, 2 runs (8 atoms, 245 k-points): 35 s (bands at 50 k-points) and 58 s (bands at 114 k-points) on 4 vCPUs (Intel Xeon).", "r²SCAN single point with band energies (8 atoms, 245 k-points, bands at 320 k-points): 18 s on 16 vCPUs (AMD EPYC).", "BoltzTraP2, band interpolation and Boltzmann transport, 2 runs (8 atoms, 4 bands): 3 s (50 irreducible k-points) and 3 s (114 irreducible k-points) on 4 vCPUs (AMD EPYC).", "Together these used 11 vCPU-minutes."]}}